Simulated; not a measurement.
{"formula": "BaCu2GeS4", "space_group": "P3_121", "property": "effective masses", "method": {"name": "r²SCAN without spin–orbit coupling or phonons, as the bare bands' conductivity masses, averaged over each edge's carriers at 300 K", "program": "The DFT code and BoltzTraP2 26.3.1", "known_error": "In our tests against HSE06 with spin–orbit coupling, r²SCAN's mean masses were 8% off for the electrons of 12 semiconductors and 13% off for the holes of nine, which were mostly too light."}, "notes": ["A carrier's mass is the harmonic mean over directions.", "The distance to the next band is the least at one k-point, among the states within 0.1 eV of the edge.", "Coordinates of k are in the reciprocal axes of the conventional cell.", "The remaining notes are on the crystal's structure and ground state.", "A measured crystal that otherwise matches it is reported with a distortion to a lower symmetry, which the calculated one lacks.", "r²SCAN puts Cu's and Ag's filled d levels too high, so such a compound's gap is typically 0.6 to 1.1 eV too narrow, and can close."], "caution": "Some of these results are doubtful; see the notes after them.", "structure": {"cell": {"a": 6.229, "c": 15.446}, "sites": [["Ba", "3a", 0.4318, 0, "1/3"], ["Cu", "6c", 0.0684, 0.4218, 0.4221], ["Ge", "3b", 0.2886, 0, "5/6"], ["S", "6c", 0.0461, 0.5306, 0.0528], ["S", "6c", 0.0944, 0.7632, 0.498]], "relaxed_in": "r²SCAN", "starting_structure": "a measured one from the Crystallography Open Database"}, "values": {"electron_mass_mₑ": 0.31, "electron_masses_by_direction_mₑ": {"in the ab plane": 0.3, "along c": 0.31}, "electron_density_of_states_mass_mₑ": 0.29, "effective_density_of_conduction_states_at_300_K_per_cm3": 4e+18, "conduction_bottom_at": "Γ", "distance_to_the_next_conduction_band_eV": 0.51, "hole_mass_mₑ": 1.2, "hole_masses_by_direction_mₑ": {"in the ab plane": 0.92, "along c": 3.9}, "hole_density_of_states_mass_mₑ": 1.5, "effective_density_of_valence_states_at_300_K_per_cm3": 4.7e+19, "valence_top_at": "Γ", "distance_to_the_next_valence_band_eV": 0.0}, "ground_state": {"method": "r²SCAN", "program": "dft", "energy_above_hull_meV_per_atom": 0, "magnetic_order": "none"}, "notes_on_the_results": {"notes": ["With spin–orbit coupling the valence top is at a point near k = (0, 0, 0.17), so the holes' masses may differ from these.", "The remaining notes are on the crystal's structure and ground state.", "The crystal's relaxation began in space group P3_1 with 24 atoms in the primitive cell, and ended within 0.03 Å of the higher symmetry of space group P3_121."]}, "run_times": {"this_property": ["r²SCAN single point with band energies, 6 runs (24 atoms, 36 k-points): from 16 s (bands at 19 k-points) to 1.9 min (bands at 320 k-points) on 16 vCPUs (AMD EPYC), summing to 6.2 min.", "r²SCAN single point with band energies (24 atoms, 36 k-points, bands at 1 k-point): 24 s on 4 vCPUs (AMD EPYC).", "BoltzTraP2, band interpolation and Boltzmann transport (24 atoms, 8 bands, 302 irreducible k-points): 9 s on 4 vCPUs (AMD EPYC).", "Together these used 1.7 vCPU-hours."]}}